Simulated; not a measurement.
{"formula": "La6Co2Ni", "space_group": "P-31m", "property": "one free layer's structure and bands, and the energy to peel it off the crystal", "method": {"name": "r²SCAN+rVV10", "program": "dft", "known_error": "In our tests its exfoliation energies lay within the wide scatter of measurements for three crystals and 35% under the one measurement for a fourth, and of gapless layers only graphene has been compared, whose work function it put 0.3 eV too low."}, "notes": ["Energies are for each Å² that the layer has in the crystal.", "The layer's values leave out spin–orbit coupling.", "The layer was relaxed with about 14 Å of vacuum between its images, keeping its symmetry, and wasn't tested for distortions or unstable vibrations. Its cell is converged to about 0.3% by its stress, with any steps made between relaxations in fixed cells.", "The space group and the ground state are the bulk crystal's, as are the sizes of the errors in the later notes, though their warnings about the method hold for the layer too.", "The remaining notes are on the crystal's structure and ground state.", "r²SCAN puts the magnetic metals Cr, Fe and Co too low in energy beside many of their compounds, so one that has been made can seem unstable, most of all where that element is among its competing phases."], "caution": "Some of these results are doubtful; see the notes after them.", "values": {"exfoliation_energy_meV_per_Å2": 56.8, "exfoliation_energy_meV_per_atom": 264, "exfoliation_energy_from_a_better_stacking_meV_per_Å2": 62.2, "layer_band_gap_eV": 0.0, "layer_states_at_fermi_level_per_eV_per_atom": 0.91, "layer_work_function_eV": 2.75, "layer_magnetic_order": "none", "layer_thickness_between_outermost_nuclei_Å": 2.84, "layer_strain_when_freed_percent": 2.4, "layer_spacing_in_the_crystal_Å": 6.61, "shortest_contact_between_layers_Å": 4.21}, "structure": {"free_layer": {"layer_group_in_its_standard_setting": "p-31m", "cell": {"a": 7.113, "b": 7.113, "gamma": 120.0}, "columns": ["element", "x", "y", "height_Å"], "atoms": [["La", 0.0, 0.3413, -1.418], ["La", 0.3413, 0.0, -1.418], ["La", 0.6587, 0.6587, -1.418], ["La", 0.0, 0.6587, 1.418], ["La", 0.3413, 0.3413, 1.418], ["La", 0.6587, 0.0, 1.418], ["Co", 0.3333, 0.6667, 0.0], ["Co", 0.6667, 0.3333, 0.0], ["Ni", 0.0, 0.0, 0.0]], "relaxed_in": "r²SCAN+rVV10"}, "bulk_crystal": {"cell": {"a": 6.945, "c": 6.611}, "sites": [["La", "6k", 0.3409, 0, 0.2287], ["Co", "2c", "1/3", "2/3", 0], ["Ni", "1a", 0, 0, 0]], "relaxed_in": "r²SCAN+rVV10", "starting_structure": "a calculated one from the Alexandria database"}}, "ground_state": {"method": "r²SCAN+rVV10", "program": "dft", "energy_above_hull_meV_per_atom": 123, "magnetic_order": "none"}, "notes_on_the_results": {"notes": ["Those differ slightly, which adds to the error of any difference between the runs, and can by itself fail a check.", "By an estimate from runs of rigid layers, the crystal would gain 5.4 meV/Å² by sliding its layers to another stacking.", "The shortest contact between the crystal's layers is La–La, which may be partly a chemical bond, unlike those in the van der Waals crystals of our tests."]}, "run_times": {"this_property": ["r²SCAN+rVV10 single point, 7 runs (9 atoms, 640 k-points): 12 to 41 s each on 16 vCPUs (AMD EPYC), summing to 2.9 min.", "r²SCAN+rVV10 single point, 2 runs (9 atoms, 64 k-points, cell with vacuum): 42 to 45 s each on 4 vCPUs (AMD EPYC).", "r²SCAN+rVV10 single point, 2 runs (9 atoms, 64 k-points, spin-polarised, cell with vacuum): 78 to 91 s each on 16 vCPUs (AMD EPYC).", "r²SCAN+rVV10 relaxation in a fixed cell, 4 runs (9 atoms, 64 k-points, cell with vacuum): from 44 s (3 steps) to 4.2 min (spin-polarised, 5 steps) on 16 vCPUs (AMD EPYC), summing to 6.7 min.", "r²SCAN+rVV10 single point with band energies (9 atoms, 64 k-points, bands at 53 k-points, cell with vacuum): 33 s on 16 vCPUs (AMD EPYC).", "Together these used 3.5 vCPU-hours."]}}